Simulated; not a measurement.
{"formula": "Ca8AuAs5", "space_group": "I-4", "property": "spin–orbit splittings at the band edges", "method": {"name": "r²SCAN with spin–orbit coupling", "program": "dft", "known_error": "In our tests on 11 semiconductors with no atom heavier than tellurium, r²SCAN's split-off energies were typically 5% under the measured ones (in Carrier and Wei, arXiv:cond-mat/0403409), while its gaps are usually too narrow, and its spin splittings have had only one test against measurement (Sakano et al., arXiv:1205.3005)."}, "notes": ["The bands, and so the gap, were made self-consistent with spin–orbit coupling, with no atom moved.", "Coordinates of k are in the reciprocal axes of the conventional cell.", "The remaining notes are on the crystal's structure and ground state.", "The gap in r²SCAN+rVV10 is typically 20 to 30% too narrow, by our tests.", "With spin–orbit coupling a gap in r²SCAN+rVV10 is usually too narrow, so it needn't be nearer the real one than the gap without."], "caution": "Some of these results are doubtful; see the notes after them.", "values": {"r²SCAN_gap_without_the_coupling_eV": 1.2, "r²SCAN_gap_with_the_coupling_eV": 0.89, "valence_top_at": "Γ", "conduction_bottom_at": "near k = (0.67, 0, 0)", "valence_spin_splitting_meV": 0, "valence_spin_splitting_coefficient_α_eV_Å": "under 0.05", "conduction_spin_splitting_meV": 410}, "structure": {"cell": {"a": 8.938, "c": 8.854}, "sites": [["Ca", "8g", 0.0729, 0.3324, 0.9462], ["Ca", "8g", 0.072, 0.1877, 0.3161], ["Au", "2a", 0, 0, 0], ["As", "2c", 0, 0.5, 0.25], ["As", "8g", 0.1342, 0.2514, 0.6315]], "relaxed_in": "r²SCAN+rVV10", "starting_structure": "a guess, made by putting other elements into another crystal's structure, and relaxing or resizing it with learned potentials"}, "ground_state": {"method": "r²SCAN+rVV10", "program": "dft", "energy_above_hull_meV_per_atom": 0, "magnetic_order": "none"}, "notes_on_the_results": {"notes": ["Without the coupling, the valence edge at Γ has three levels within 311 meV. With it, the second pair of levels there lies 89 meV lower than the first, and the third 395 meV lower. The closest fit to one threefold level has a split-off energy of 176 meV. That doesn't count as a value, since levels so far apart may be unrelated, and fit by chance.", "Without the coupling, the conduction edge isn't a threefold level that lies clear of the other bands, so it gets no split-off energy.", "Spins at the valence edge: the band's two branches lie within 1 meV of each other. Near Γ they have no splitting that is linear in k, or one with a coefficient under 0.05 eV Å. The fit gives about 0.026, which is too small to be resolved here.", "Spins at the conduction edge: the band's two branches lie 413 meV apart. The edge is a valley away from the k-points at which time reversal makes them meet, so it has no linear coefficient. Of such points the band comes nearest to the edge at the zone-boundary point k = (0.5, 0, 0.5), 133 meV higher, near which its branches part by 2αk, with α of 1.20 eV Å roughly along [0 0 1], 0.34 roughly along [0 1 0], and next to nothing at right angles to both."]}, "run_times": {"this_property": ["r²SCAN single point, 2 runs (14 atoms): 11 s (3×3×3 k-mesh) and 24 s (108 k-points) on 4 vCPUs (AMD EPYC).", "r²SCAN single point with band energies (14 atoms, 3×3×3 k-mesh, bands at 45 k-points): 11 s on 16 vCPUs (AMD EPYC).", "r²SCAN single point with band energies (14 atoms, 3×3×3 k-mesh, bands at 34 k-points): 29 s on 4 vCPUs (AMD EPYC).", "r²SCAN+SOC single point with band energies (14 atoms, 3×3×3 k-mesh, with a search for the band edges over many further k-points): 42 s on 16 vCPUs (AMD EPYC).", "Together these used 18 vCPU-minutes."]}}